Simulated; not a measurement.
{"formula": "MnPd6Ag", "space_group": "P4/mmm", "property": "altermagnetism and spin splitting", "method": {"name": "r²SCAN", "program": "dft", "known_error": "Its classing of a given order agreed with a second analysis for all 137 antiferromagnets in our tests, so it is as sure as the calculated order and structure."}, "notes": ["The remaining notes are on the crystal's structure and ground state.", "r²SCAN can give a metal moments that are too large, or that the real one lacks, and can choose the wrong order."], "values": {"is_altermagnet": false, "largest_spin_moment_within_a_sphere_μB": 4.18}, "structure": {"cell": {"a": 3.924, "c": 7.88}, "sites": [["Mn", "1a", 0, 0, 0], ["Pd", "1c", 0.5, 0.5, 0], ["Pd", "1d", 0.5, 0.5, 0.5], ["Pd", "4i", 0, 0.5, 0.2438], ["Ag", "1b", 0, 0, 0.5]], "relaxed_in": "r²SCAN", "starting_structure": "a calculated one from the Alexandria database"}, "ground_state": {"method": "r²SCAN", "program": "dft", "energy_above_hull_meV_per_atom": 14, "magnetic_order": "antiferromagnetic"}, "notes_on_the_results": {"notes": ["In the calculated order, spins are parallel out to 7.85 Å, and opposed in all of the Mn–Mn pairs at 7.88 Å and in none at 8.78 Å. The real crystal's pattern can be another.", "It isn't an altermagnet, since a translation takes one spin's atoms to the other's, which makes the two spins' bands the same at every k-point. None of the orders that were searched is one."]}}